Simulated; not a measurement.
{"formula": "SrPbHg2F8", "space_group": "I-4m2", "property": "Bader charges", "method": {"name": "r²SCAN, with Bader's analysis of the density", "program": "our DFT code", "known_error": "In our tests on over 100 crystals, our DFT code's and VASP's mean charges of an element differed by 0.01 e in the median, and by about 0.3 e at most, in perchlorates, where our DFT code's match a calculation with all the electrons."}, "notes": ["A Bader charge is not an oxidation state: in a salt it's usually smaller, and in an alloy it also counts how the atoms share the space.", "Our own script averages the atoms' charges, and gives any maximum of the density on a bond between two like atoms of a non-metal or metalloid to those atoms.", "The values leave out spin–orbit coupling.", "The remaining notes are on the crystal's structure and ground state.", "Without spin–orbit coupling, the gap in r²SCAN of a halide of Tl or Pb is typically about 10% too narrow."], "values": {"mean_charges_e": {"Sr": 1.73, "Pb": 1.63, "Hg": 1.36, "F": -0.76}, "mean_basin_volumes_Å3": {"Sr": 16.2, "Pb": 20.1, "Hg": 17.8, "F": 14.0}}, "structure": {"cell": {"a": 5.707, "c": 11.354}, "sites": [["Sr", "2a", 0, 0, 0], ["Pb", "2c", 0, 0.5, 0.25], ["Hg", "2b", 0, 0, 0.5], ["Hg", "2d", 0, 0.5, 0.75], ["F", "16j", 0.2387, 0.252, 0.624]], "relaxed_in": "r²SCAN", "starting_structure": "a calculated one from the Alexandria database"}, "ground_state": {"method": "r²SCAN", "program": "our DFT code", "energy_above_hull_meV_per_atom": 5, "magnetic_order": "none"}, "run_times": {"this_property": ["Our DFT code, r²SCAN single point with Bader charges (12 atoms, 200 k-points): 11 s on 4 vCPUs (Intel Xeon)."]}}